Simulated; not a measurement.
{"formula": "CeYbPo3", "space_group": "Cmcm", "property": "relaxed structure and formation energy", "method": {"name": "r²SCAN+rVV10", "program": "dft", "known_error": "On compounds with a large volume per atom in our tests, it missed measured formation enthalpies by 0.06 eV per atom and volumes by 1.7% on average."}, "notes": ["A learned potential took the relaxation's first steps, and DFT finished it. No distortion of lower symmetry was looked for, except any that an order of spins or orbitals brings, so the crystal may be unstable against one.", "The hull is built from a list of measured and predicted phases of these elements, in the same method. Most of those were relaxed by a learned potential and then loosely by DFT, which in a few left the potential's cell as it was.", "Without spin–orbit coupling, which lowers free atoms of Tl, Pb, Bi and Po, the cohesive energy is too high.", "The density takes Po's mass number as 209.", "The states at the Fermi level are averaged over about 0.1 eV.", "A label such as Po1 counts that element's sites, in the structure's order.", "Our list of phases has no other structure of this formula, so none was compared.", "Nearly all the compounds of Po from which the hull is built are copies of like elements' compounds, so a missing competing phase is likelier than usual.", "r²SCAN leaves the 4f electron of trivalent Ce at the Fermi level, which can make an insulator a metal. A partly filled 4f shell has several states in r²SCAN, and a calculation can end in one that is up to 0.1 eV per atom above the lowest. r²SCAN binds trivalent Yb too weakly, by about 0.6 eV for each Yb atom beyond its usual error, and divalent YbCl₂ by 0.4, in our tests against measurement. It also puts Yb's filled 4f levels too high, which narrows the gap of a compound of divalent Yb or closes it.", "Polonium has no stable isotope, so this crystal is radioactive.", "r²SCAN+rVV10 can give a metal moments that are too large, or that the real one lacks, and can choose the wrong order.", "The moment on Ce is the spin alone, without the orbital moment, which opposes the spin and is usually larger."], "caution": "Some of these results are doubtful; see the notes after them.", "structure": {"cell": {"a": 4.408, "b": 14.545, "c": 10.986}, "sites": [["Ce", "4c", 0, 0.249, 0.25], ["Yb", "4a", 0, 0, 0], ["Po", "4c", 0, 0.911, 0.25], ["Po", "8f", 0, 0.3523, 0.5651]], "relaxed_in": "r²SCAN+rVV10", "before_relaxation": {"source": "a guess, made by putting other elements into another crystal's structure, with its cell estimated from like compounds, by learned potentials and a fit to DFT's volumes", "space_group": "Cmcm", "cell": {"a": 4.383, "b": 14.912, "c": 10.828}, "sites": [["Ce", "4c", 0, 0.2476, 0.25], ["Yb", "4a", 0, 0, 0], ["Po", "4c", 0, 0.9048, 0.25], ["Po", "8f", 0, 0.3548, 0.5649]]}}, "values": {"formation_energy_eV_per_atom": -1.281, "energy_above_hull_meV_per_atom": 63, "cohesive_energy_eV_per_atom": 4.07, "band_gap_eV": 0.0, "states_at_fermi_level_per_eV_per_atom": 1.19, "unenhanced_sommerfeld_coefficient_mJ_per_K2_per_mol_of_atoms": 2.8, "density_g_per_cm3": 8.87, "volume_Å3_per_atom": 35.22, "magnetic_order": "antiferromagnetic", "kind_of_order_is_decided_in_this_method": true, "net_moment_μB_per_formula_unit": 0.0, "dimensions_of_bonding": 3, "is_polar": false, "nearest_neighbours_Å": {"Yb–Po": 3.04, "Ce–Po": 3.23}, "neighbours": {"Ce": "8 Po (2 at 3.23, 4 at 3.34 and 2 at 3.77 Å)", "Yb": "6 Po (2 at 3.04 and 4 at 3.16 Å) [octahedron, angles 85 to 95°]", "Po1": "2 Yb at 3.04 Å and 2 Ce at 3.23 Å", "Po2": "2 Yb at 3.16 Å and 3 Ce (2 at 3.34 and 1 at 3.77 Å)"}, "shortest_distances_of_other_pairs_Å": {"Po–Po": 3.97}, "lowest_mixture_of_other_formulas": [{"formula": "CePo2", "space_group": "P4/nmm", "share_of_atoms": 0.6, "formation_energy_eV_per_atom": -1.235, "structure_is_by_analogy": true}, {"formula": "YbPo", "space_group": "Fm-3m", "share_of_atoms": 0.4, "formation_energy_eV_per_atom": -1.505}], "energy_above_that_mixture_meV_per_atom": 63}, "notes_on_the_results": {"notes": ["Three compounds that might be among its lowest competing phases, CeYb₂Po₄ (structure by analogy, space group I-42d, with 14 atoms in its primitive cell), CeYb₃Po₆ (structure by analogy, space group P2_1/m, with 20 atoms in its primitive cell) and Ce₁₀Po₁₉ (structure by analogy, space group P4_2/n, with 58 atoms in its primitive cell), went uncalculated, so the energy above the hull may be too low.", "Spin–orbit coupling is strong in Po, and we haven't tested its effect on these compounds' formation energies. In those of the next element, At, that was about 0.2 eV for each At atom.", "The formation energy is relative to fcc Ce, fcc Yb and simple cubic Po.", "The relaxed crystal is itself among the listed phases, one built by analogy with a form of CeYbSe₃.", "In its magnetic order, a distortion shifts atoms by up to 0.01 Å, which is averaged out in the structure that is given.", "Its bands and formation energy have no values with spin–orbit coupling, since the further runs for that didn't find the crystal's magnetic state again. Those runs have no gap, with the coupling or without it."]}, "run_times": {"relaxation_and_ground_state": ["The learned potential PET-MAD, first guess at the structure, which DFT may not use (10 atoms): 11 s on 4 vCPUs (AMD EPYC).", "r²SCAN+rVV10 single point, 11 runs (spin-polarised): from 6.5 min to 50 min (both of those: 20 atoms, 48 k-points, light settings) on 16 vCPUs, summing to 4.0 h.", "r²SCAN+rVV10 single point (10 atoms, 96 k-points, light settings): 3.9 min on 4 vCPUs (Intel Xeon).", "r²SCAN+rVV10 single point, 2 runs (20 atoms, spin-polarised): 10 min (48 k-points, light settings) and 47 min (144 k-points) on 32 vCPUs (Intel Xeon).", "r²SCAN+rVV10 relaxation, with its SCF unconverged, 8 runs (spin-polarised): from 1.8 min (10 atoms, 120 k-points) to 11 min (20 atoms, 60 k-points) on 16 vCPUs, summing to 45 min.", "r²SCAN+rVV10 relaxation, with its SCF unconverged (20 atoms, 60 k-points, spin-polarised, 7 steps): 92 min on 32 vCPUs (Intel Xeon).", "r²SCAN+rVV10 relaxation, 2 runs (10 atoms, 120 k-points, spin-polarised): 20 min (15 steps) and 2.0 h (20 steps) on 16 vCPUs.", "r²SCAN+rVV10 relaxation, 4 runs (spin-polarised): from 13 min (10 atoms, 288 k-points, 2 steps) to 2.4 h (20 atoms, 60 k-points, 21 steps) on 32 vCPUs (Intel Xeon), summing to 3.8 h.", "r²SCAN+rVV10 single point, with its SCF unconverged, 2 runs (20 atoms, spin-polarised): 12 min (144 k-points) and 12 min (48 k-points, light settings) on 16 vCPUs.", "r²SCAN+rVV10 single point with band energies, with its SCF unconverged, 3 runs (20 atoms, 144 k-points, bands at 106 k-points, spin-polarised): 19 to 46 min each on 16 vCPUs (Intel Xeon), summing to 1.7 h.", "r²SCAN+rVV10 single point with band energies, 2 runs (20 atoms, 144 k-points, bands at 106 k-points, spin-polarised): 48 min to 1.7 h each on 32 vCPUs.", "r²SCAN+rVV10 single point with density of states (20 atoms, 36 k-points, 288-point k-mesh for the density of states, spin-polarised): 35 min on 16 vCPUs (AMD EPYC).", "r²SCAN+rVV10+SOC single point with density of states, with its SCF unconverged (20 atoms, 36 k-points, 288-point k-mesh for the density of states): 33 min on 16 vCPUs (AMD EPYC).", "r²SCAN+rVV10+SOC single point with density of states (20 atoms, 36 k-points, 288-point k-mesh for the density of states): 3.1 h on 32 vCPUs (Intel Xeon).", "Together these used 546 vCPU-hours."]}}